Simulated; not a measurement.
{"formula": "Rb4Ge(P2Se6)2", "space_group": "Pca2_1", "property": "the gap and the moments in a hybrid functional", "method": {"name": "a hybrid functional, starting from the crystal as relaxed in r²SCAN+rVV10", "program": "dft", "settings": {"hybrid": "B3LYP"}, "run_in": "B3LYP", "as_run": ["The DFT code calculated the crystal as relaxed in r²SCAN+rVV10, with no atom moved, in B3LYP, which has 20% exact exchange at every range, with parameters fitted to molecules."], "in_general": "Bands and any moments are made self-consistent in the hybrid from the ground state's magnetic order, with atoms held and without spin–orbit coupling. The less a crystal screens, the more exact exchange it needs. In our tests against 125 nonmagnetic solids' measured gaps, HSE06 was mostly nearer where PBE0 gave under 5 eV, which averaged 0.5 too wide. PBE0 was nearer above. Beyond 6.5 eV both fell short. The DFT code gives the levels and the moments, and our own scripts find the band edges among them."}, "notes": ["The DFT code calculated the crystal as relaxed in r²SCAN+rVV10, with no atom moved, in B3LYP, which has 20% exact exchange at every range, with parameters fitted to molecules."], "structure": {"cell": {"a": 14.108, "b": 7.304, "c": 24.288}, "sites": [["Rb", "4a", 0.0272, 0.2055, 0], ["Rb", "4a", 0.1218, 0.3158, 0.4004], ["Rb", "4a", 0.1632, 0.6947, 0.1292], ["Rb", "4a", 0.1789, 0.6843, 0.7735], ["Ge", "4a", 0.0829, 0.1524, 0.6938], ["P", "4a", 0.0486, 0.7529, 0.3063], ["P", "4a", 0.0981, 0.1924, 0.8422], ["P", "4a", 0.1094, 0.3597, 0.5617], ["P", "4a", 0.2139, 0.1284, 0.5757], ["Se", "4a", 0.0153, 0.7312, 0.0193], ["Se", "4a", 0.0547, 0.9685, 0.237], ["Se", "4a", 0.0598, 0.4866, 0.2687], ["Se", "4a", 0.0701, 0.4455, 0.6505], ["Se", "4a", 0.0951, 0.9327, 0.8819], ["Se", "4a", 0.1164, 0.9285, 0.6259], ["Se", "4a", 0.1347, 0.4289, 0.8898], ["Se", "4a", 0.1489, 0.8207, 0.3684], ["Se", "4a", 0.1721, 0.2138, 0.1284], ["Se", "4a", 0.1872, 0.5803, 0.5251], ["Se", "4a", 0.1975, 0.1891, 0.7648], ["Se", "4a", 0.246, 0.0159, 0.4974]], "relaxed_in": "r²SCAN+rVV10", "starting_structure": "a measured one from the Crystallography Open Database"}, "values": {"band_gap_by_B3LYP_in_eV": 2.55}, "notes_on_the_results": {"notes": ["Band gap (B3LYP): 2.55 eV, direct, at Γ. r²SCAN+rVV10's own gap is 1.68 eV, and direct, at a point near k = (0, 0.25, 0). Here k is in the reciprocal axes of the conventional cell."]}, "run_times": {"this_calculation": ["B3LYP single point with band energies (84 atoms, 4 k-points, bands at 3 k-points): 21 min on 32 vCPUs (Intel Xeon)."]}}